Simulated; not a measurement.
{"formula": "NaSr3BiO6", "space_group": "R-3c", "property": "spin–orbit splittings at the band edges", "method": {"name": "r²SCAN with spin–orbit coupling", "program": "dft", "known_error": "In our tests on 11 semiconductors with no atom heavier than tellurium, r²SCAN's split-off energies were typically 5% under the measured ones (in Carrier and Wei, arXiv:cond-mat/0403409), while its gaps are usually too narrow, and its spin splittings have had only one test against measurement (Sakano et al., arXiv:1205.3005)."}, "notes": ["The bands, and so the gap, were made self-consistent with spin–orbit coupling, with no atom moved.", "The crystal has an inversion, which with time reversal keeps every level twofold, so no band's spins are split.", "Coordinates of k are in the reciprocal axes of the conventional cell.", "The remaining notes are on the crystal's structure and ground state.", "The gap in r²SCAN is typically 20 to 30% too narrow, by our tests."], "structure": {"cell": {"a": 9.955, "c": 11.739}, "sites": [["Na", "6a", 0, 0, 0.25], ["Sr", "18e", 0.3501, 0, 0.25], ["Bi", "6b", 0, 0, 0], ["O", "36f", 0.0297, 0.1868, 0.397]], "relaxed_in": "r²SCAN", "starting_structure": "a calculated one from the Materials Project"}, "values": {"r²SCAN_gap_without_the_coupling_eV": 2.52, "r²SCAN_gap_with_the_coupling_eV": 2.55, "valence_top_at": "zone-boundary point k = (0.5, 0.5, 0)", "conduction_bottom_at": "Γ", "valence_spin_splitting_meV": 0, "valence_spin_splitting_coefficient_α_eV_Å": 0, "conduction_spin_splitting_meV": 0, "conduction_spin_splitting_coefficient_α_eV_Å": 0}, "ground_state": {"method": "r²SCAN", "program": "dft", "energy_above_hull_meV_per_atom": 0, "magnetic_order": "none"}, "notes_on_the_results": {"notes": ["Without the coupling, neither edge is a threefold level that lies clear of the other bands, so no split-off energy is given."]}, "run_times": {"this_property": ["r²SCAN+SOC single point with band energies (22 atoms, 32 k-points, with a search for the band edges over many further k-points): 16 s on 16 vCPUs (AMD EPYC)."]}}